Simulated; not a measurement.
{"formula": "MgGa12Al7", "space_group": "R-3", "property": "plasma frequency and Fermi velocity", "method": {"name": "r²SCAN", "program": "The DFT code and BoltzTraP2 26.3.1", "known_error": "In our tests on 28 metals, its plasma frequencies missed the measured ones by 13% in the median and were mostly too high, most of all in the magnets Fe and FeSn, at 1.7 and 2.6 times the measured."}, "notes": ["BoltzTraP2 interpolated the bands from 6793 irreducible k-points. The sums over the Fermi surface are at 300 K, without spin–orbit coupling. The plasma frequency is Drude's, unscreened. All electrons are taken to have one mean free path λ, which isn't calculated. Correlations that make electrons heavier are left out."], "caution": "The crystal's structure or ground state is in some doubt; see the notes after the results.", "values": {"plasma_frequency_eV": 6.17, "rms_fermi_velocity_1e5_m_per_s": 8.62, "resistivity_times_mean_free_path_1e-16_ohm_m2": 11.7, "lowest_plasma_frequency_eV": 6.06, "highest_plasma_frequency_eV": 6.23, "resistivity_times_mean_free_path_along_best_axis_1e-16_ohm_m2": 11.5, "resistivity_times_mean_free_path_along_worst_axis_1e-16_ohm_m2": 12.2}, "structure": {"cell": {"a": 11.559, "c": 9.378}, "sites": [["Mg", "3a", 0, 0, 0], ["Ga", "18f", 0.0452, 0.2542, 0.4256], ["Ga", "18f", 0.0568, 0.5493, 0.6588], ["Al", "3b", 0, 0, 0.5], ["Al", "18f", 0.0075, 0.1461, 0.7477]], "relaxed_in": "r²SCAN", "starting_structure": "a calculated one from the Alexandria database"}, "ground_state": {"method": "r²SCAN", "program": "dft", "energy_above_hull_meV_per_atom": 123, "magnetic_order": "none"}, "notes_on_the_results": {"notes": ["The plasma frequency is 6.23 eV in the ab plane and 6.06 along c, with a root mean square of 6.17. On their own k-mesh, these sums have 0.36 states per eV and atom at the Fermi level.", "The resistivity times λ is 11.5 × 10⁻¹⁶ Ω m² in the ab plane and 12.2 along c, with a harmonic mean of 11.7.", "The remaining notes are on the crystal's structure and ground state.", "Started from a learned potential's guess instead, DFT relaxes the crystal into another form, with space group R-3 and 18.31 Å³ per atom, which is 4 meV per atom lower."]}, "run_times": {"this_property": ["r²SCAN single point with band energies, 16 runs (20 atoms, 162 k-points): from 27 s (bands at 40 k-points) to 4.3 min (bands at 1,358 k-points) on 16 vCPUs, summing to 30 min.", "BoltzTraP2, band interpolation and Boltzmann transport, 5 runs (20 atoms): from 5 s (11 bands, 40 irreducible k-points) to 32 s (12 bands, 2,238 irreducible k-points) on 4 vCPUs (AMD EPYC), summing to 61 s.", "BoltzTraP2, band interpolation and Boltzmann transport (20 atoms, 12 bands, 6,793 irreducible k-points): 2.8 min on 32 vCPUs (AMD EPYC).", "Together these used 9.4 vCPU-hours."]}}